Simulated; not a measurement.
{"formula": "Ba2LuRuO6", "space_group": "Fm-3m", "property": "orbital make-up of the electronic states", "method": {"name": "r²SCAN, with Löwdin's projections of the states", "program": "our DFT code", "known_error": "In our tests on 61 crystals, our DFT code and VASP agreed within 0.05 eV on a centre and 1 point on a share nine times in ten, but another choice of orbitals often changes a share by 10 to 60% of itself, and typically moves a centre by 0.1 eV, or by 0.3 for an early metal's d and 0.7 for a metal's p."}, "notes": ["Our DFT code projects the states on free atoms' orbitals, made orthogonal by Löwdin's method, and our own script averages over energy, so counts and shares are approximate.", "A shell's centre is the mean energy of the middle 80% of its filled states, over all its element's atoms, and its marks are the means around their 10% and 90% points. Its count includes its share of the bonds, so a formally empty shell has one too.", "What a shell has below the lowest energy that is counted, as in the 2s bands of N, O and F, is left out, so its count can be short.", "Energies are from the valence-band top, and states are counted down to −12 eV, or −17 for Ba 5p. A shell may have gaps between its marks, so its centre is a mean and needn't be a level. Weight in a distant band can pull a mark far out, and the centre too.", "The shares of the highest filled and the lowest empty state are means over any states that are degenerate with them. Those within 0.3 eV can differ, since a flatter band nearby can outweigh that state.", "The rest of the states lies in shells that aren't named, such as most elements' outer s, or in no orbital, as between the atoms. Most metals' empty p shells aren't projected on, so their neighbours' counts and shares take in part of that weight.", "The empty d shell of Ba is projected on for the shares, and not for the counts.", "The d shells of Ba and Lu are wide enough to take in part of the neighbours' states, so their weight in the filled states can be too high.", "r²SCAN puts Lu's filled 4f levels too high, so their centre is too shallow.", "These states are calculated without spin–orbit coupling, which would split Ba 5p and Lu 4f.", "The remaining notes are on the crystal's structure and ground state.", "r²SCAN can choose the wrong magnetic order, or give one to a crystal that really has none."], "caution": "The crystal's structure or ground state is in some doubt; see the notes after the results.", "values": {"filled_shells": {"Ba 5p": {"electrons_per_atom": 5.9, "centre_eV": -11.23, "lower_mark_eV": -11.5, "upper_mark_eV": -10.2}, "Lu 5d": {"electrons_per_atom": 1.4, "centre_eV": -3.3, "lower_mark_eV": -7.9, "upper_mark_eV": -1.4}, "Lu 4f": {"electrons_per_atom": 14.0, "centre_eV": -2.32, "lower_mark_eV": -2.7, "upper_mark_eV": -1.6}, "Ru 4d": {"electrons_per_atom": 5.6, "centre_eV": -4.19, "lower_mark_eV": -5.7, "upper_mark_eV": -0.3}, "O 2p": {"electrons_per_atom": 5.0, "centre_eV": -2.61, "lower_mark_eV": -5.2, "upper_mark_eV": -0.9}}, "shares_within_0.3_eV_of_the_valence_band_top_percent": {"O 2p": 55, "Ru 4d": 37, "Ba 5d": 3, "Lu 4f": 2, "Lu 5d": 1, "the rest": 3}, "shares_within_0.3_eV_of_the_conduction_band_bottom_percent": {"Ru 4d": 64, "O 2p": 21, "Lu 5d": 10, "Ba 5d": 4, "the rest": 2}, "shares_of_the_highest_filled_state_percent": {"O 2p": 57, "Ru 4d": 38, "Ba 5d": 3, "the rest": 2}, "shares_of_the_lowest_empty_state_percent": {"Ru 4d": 66, "O 2p": 15, "Lu 5d": 13, "Ba 5d": 4, "the rest": 2}}, "structure": {"cell": {"a": 8.281}, "sites": [["Ba", "8c", 0.25, 0.25, 0.25], ["Lu", "4a", 0, 0, 0], ["Ru", "4b", 0.5, 0.5, 0.5], ["O", "24e", 0.2633, 0, 0]], "relaxed_in": "r²SCAN", "starting_structure": "a measured one from the Crystallography Open Database"}, "ground_state": {"method": "r²SCAN", "program": "our DFT code", "energy_above_hull_meV_per_atom": 0, "magnetic_order": "antiferromagnetic"}, "notes_on_the_results": {"notes": ["The highest energy at which Ba 5p holds most of the states is −10.97 eV, and the next band begins 4.80 eV above that.", "The remaining notes are on the crystal's structure and ground state.", "Without a U, the gap in r²SCAN of a compound with moments on an open d shell can be several times too narrow.", "The ground state leaves out spin–orbit coupling, which is strong on Ru, and can change or remove the moments, and with them the order and any gap."]}, "run_times": {"this_property": ["Our DFT code, r²SCAN single point with density of states, 2 runs (20 atoms, 100 k-points, 700-point k-mesh for the density of states, spin-polarised): 52 to 57 s each on 16 vCPUs (AMD EPYC).", "Of these, the runs added for the analysis of the shells (methods run: r²SCAN) used 15 vCPU-minutes.", "Of these, the runs added for the analysis of the band edges (methods run: r²SCAN) used 14 vCPU-minutes.", "A calculation may also rest on runs that weren't added for it."]}}